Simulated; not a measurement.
{"formula": "BiIn3Se6", "space_group": "P2_1/m", "property": "spin–orbit splittings at the band edges", "method": {"name": "r²SCAN with spin–orbit coupling", "program": "dft", "known_error": "In our tests on 11 semiconductors with no atom heavier than tellurium, r²SCAN's split-off energies were typically 5% under the measured ones (in Carrier and Wei, arXiv:cond-mat/0403409), while its gaps are usually too narrow, and its spin splittings have had only one test against measurement (Sakano et al., arXiv:1205.3005)."}, "notes": ["The bands, and so the gap, were made self-consistent with spin–orbit coupling, with no atom moved.", "The crystal has an inversion, which with time reversal keeps every level twofold, so no band's spins are split.", "Coordinates of k are in the reciprocal axes of the conventional cell.", "The remaining notes are on the crystal's structure and ground state.", "Without spin–orbit coupling, the gap in r²SCAN+rVV10 of a compound of Pb, Bi or Po can be far wider than the real one, as it is in PbTe and Bi₂Te₃.", "With spin–orbit coupling a gap in r²SCAN+rVV10 is usually too narrow, so it needn't be nearer the real one than the gap without."], "caution": "The crystal's structure or ground state is in some doubt; see the notes after the results.", "structure": {"cell": {"a": 13.11, "b": 4.032, "c": 13.149, "beta": 129.74}, "sites": [["Bi", "2e", 0.094, 0.25, 0.1842], ["In", "2e", 0.2736, 0.25, 0.9852], ["In", "2e", 0.4843, 0.25, 0.6125], ["In", "2e", 0.8822, 0.25, 0.3496], ["Se", "2e", 0.0244, 0.25, 0.7631], ["Se", "2e", 0.1506, 0.25, 0.5423], ["Se", "2e", 0.4872, 0.25, 0.2368], ["Se", "2e", 0.6632, 0.25, 0.5798], ["Se", "2e", 0.6634, 0.25, 0.099], ["Se", "2e", 0.8465, 0.25, 0.9381]], "relaxed_in": "r²SCAN+rVV10", "starting_structure": "a calculated one from the Alexandria database"}, "values": {"r²SCAN_gap_without_the_coupling_eV": 1.37, "r²SCAN_gap_with_the_coupling_eV": 1.14, "valence_top_at": "near k = (0, 0.04, 0)", "conduction_bottom_at": "near k = (0.08, 0, 0.17)", "valence_spin_splitting_meV": 0, "valence_spin_splitting_coefficient_α_eV_Å": 0, "conduction_spin_splitting_meV": 0, "conduction_spin_splitting_coefficient_α_eV_Å": 0}, "ground_state": {"method": "r²SCAN+rVV10", "program": "dft", "energy_above_hull_meV_per_atom": 13, "magnetic_order": "none"}, "notes_on_the_results": {"notes": ["Without the coupling, neither edge is a threefold level that lies clear of the other bands, so no split-off energy is given.", "The remaining notes are on the crystal's structure and ground state.", "The crystal's relaxation moved far from the starting structure.", "The crystal's strongest bonds, judged by their lengths, formed chains before its relaxation, and now form a three-dimensional network.", "The ground state's band edges weren't searched for again with spin–orbit coupling, so its gap with that may be too wide."]}, "run_times": {"this_property": ["r²SCAN single point (20 atoms, 18 k-points): 21 s on 4 vCPUs (AMD EPYC).", "r²SCAN single point (20 atoms, 80 k-points): 15 s on 16 vCPUs (AMD EPYC).", "r²SCAN single point with band energies, 3 runs (20 atoms, 18 k-points): from 14 s (bands at 17 k-points) to 19 s (bands at 30 k-points) on 16 vCPUs (AMD EPYC), summing to 51 s.", "r²SCAN+SOC single point with band energies (20 atoms, 18 k-points, with a search for the band edges over many further k-points): 2.1 min on 16 vCPUs (AMD EPYC).", "Together these used 52 vCPU-minutes."]}}